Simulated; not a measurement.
{"formula": "LaMg6In4", "space_group": "P-6m2", "property": "relaxed structure and formation energy", "method": {"name": "r²SCAN", "program": "dft", "known_error": "On alloys and other crystals with few anions or none in our tests, it missed measured formation enthalpies by 0.05 eV per atom and volumes by 1.5% on average. Its competing phases and elements may have used any of our builds. Put on one zero, their energies agreed within 0.13 meV per atom in nine of ten, but about one magnetic run in fifty ended in another state."}, "notes": ["A learned potential took the relaxation's first steps, and DFT finished it. No distortion of lower symmetry was looked for, except any that an order of spins or orbitals brings, so the crystal may be unstable against one.", "The hull is built from a list of measured and predicted phases of these elements, in the same method. Most of those were relaxed by a learned potential and then loosely by DFT, which in a few left the potential's cell as it was.", "The states at the Fermi level are averaged over about 0.1 eV.", "A label such as Mg1 counts that element's sites, in the structure's order.", "The formation energy is relative to double hcp La, hcp Mg and tetragonal In.", "Our list of phases has no other structure of this formula, so none was compared."], "values": {"formation_energy_eV_per_atom": -0.239, "energy_above_hull_meV_per_atom": 41, "cohesive_energy_eV_per_atom": 2.4, "band_gap_eV": 0.0, "states_at_fermi_level_per_eV_per_atom": 0.34, "unenhanced_sommerfeld_coefficient_mJ_per_K2_per_mol_of_atoms": 0.79, "density_g_per_cm3": 4.56, "volume_Å3_per_atom": 24.64, "magnetic_order": "none", "dimensions_of_bonding": 3, "is_polar": false, "nearest_neighbours_Å": {"Mg–In": 2.87, "La–In": 3.61}, "neighbours": {"La": "6 In at 3.61 Å and 12 Mg (6 at 3.74 and 6 at 4.16 Å)", "Mg1": "5 In (1 at 2.87 and 4 at 3.01 Å), 6 Mg (2 at 3.28 and 4 at 3.41 Å) and 2 La at 4.16 Å", "Mg2": "4 In (2 at 2.87 and 2 at 2.93 Å), 6 Mg (2 at 3.14 and 4 at 3.41 Å) and 2 La at 3.74 Å [distorted cuboctahedron]", "In1": "9 Mg (3 at 2.87 and 6 at 2.93 Å)", "In2": "6 Mg (2 at 2.87 and 4 at 3.01 Å), 2 In at 3.44 Å and 2 La at 3.61 Å"}, "lowest_mixture_of_other_formulas": [{"formula": "Mg2In", "space_group": "P-62m", "share_of_atoms": 0.545, "formation_energy_eV_per_atom": -0.13, "structure_is_from": "the Materials Project"}, {"formula": "LaMg2In2", "space_group": "I4/mmm", "share_of_atoms": 0.455, "formation_energy_eV_per_atom": -0.46, "structure_is_from": "OQMD"}], "energy_above_that_mixture_meV_per_atom": 41}, "structure": {"cell": {"a": 8.254, "c": 4.594}, "sites": [["La", "1a", 0, 0, 0], ["Mg", "3j", 0.5342, 0.4658, 0], ["Mg", "3k", 0.2065, 0.7935, 0.5], ["In", "1c", "1/3", "2/3", 0], ["In", "3k", 0.8055, 0.1945, 0.5]], "relaxed_in": "r²SCAN", "before_relaxation": {"source": "a calculated one from the Alexandria database", "space_group": "P-6m2", "cell": {"a": 8.31, "c": 4.618}, "sites": [["La", "1a", 0, 0, 0], ["Mg", "3j", 0.5344, 0.4656, 0], ["Mg", "3k", 0.2057, 0.7943, 0.5], ["In", "1c", "1/3", "2/3", 0], ["In", "3k", 0.8059, 0.1941, 0.5]]}}, "notes_on_the_results": {"notes": ["No lower state came from starting with parallel or opposed spins."]}, "run_times": {"relaxation_and_ground_state": ["The learned potential PET-MAD, first guess at the structure, which DFT may not use (11 atoms): 17 s on 4 vCPUs (AMD EPYC).", "r²SCAN single point, 7 runs (11 atoms): from 11 s (200 k-points, light settings) to 23 s (200 k-points, spin-polarised, light settings) on 4 vCPUs (AMD EPYC), summing to 2.2 min.", "r²SCAN single point, 3 runs (22 atoms, spin-polarised, light settings): from 11 s (100 k-points) to 27 s (180 k-points) on 16 vCPUs (AMD EPYC), summing to 63 s.", "r²SCAN relaxation, 2 runs (11 atoms, 4 steps): 11 s (200 k-points) and 12 s (396 k-points) on 16 vCPUs (AMD EPYC).", "r²SCAN single point with band energies (11 atoms, 225 k-points, bands at 88 k-points): 13 s on 16 vCPUs (AMD EPYC).", "Together these used 36 vCPU-minutes."]}}